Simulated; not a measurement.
{"material": "amorphous Ti₀.₅Y₀.₅O₁.₂₇N₀.₃₂ on monolayer MoS₂", "family": "amorphous insulators on monolayer channels", "design": {"channel": "MoS2", "host": "Y", "guest": "Ti", "share": 0.5, "nitrogen": 0.2}, "what": "one cell of amorphous Ti₀.₅Y₀.₅O₁.₂₇N₀.₃₂", "formula": "Ti20Y20N12O52", "method": "Quenched from the melt with the learned potential PET-MAD, which also gave the vibrations, and relaxed with its cell in r²SCAN (our DFT code). The gap with vibrations is from one snapshot, so its difference from the gap at rest is noisy. A gap is at Γ. It passes over one filled level for every 20 anions, and up to as many empty ones that are spread over fewer than ten atoms. The optical permittivity is from r²SCAN in VASP.", "check_against_measurements": {"summary": "This method failed its check, against 20 barriers for holes by photoemission on MoS₂ and WS₂ of one or more layers. A change of insulator was 1.31 eV off (root mean square), where 0.5 was allowed and predicting no change gives 1.28. The values were 1.0 eV off, and the worst, one each of TiO₂ and ZnO, 2.5 eV. Three changes of channel on silica were 0.95 eV off, against 0.57. Six conduction edges by internal photoemission were from 0.4 eV too low to 1.4 eV too high. These figures are from before hydrogen was tethered to the anions in the melt. The channel's gap, which the barrier for electrons subtracts, is unchecked, as are the density, the permittivity and the bonds.", "properties": {}}, "caveats": ["By our own rule, a cell is partly crystallised if its cations' strongest Bragg peak is over half a perfect crystal's. Glassy ones have 0.15 to 0.4 of it, and some lie between.", "The hybrid's gaps of these glasses can miss those of real films by about 2 eV either way. Silica's is 9.9 eV against a measured 8.9 (Afanas'ev and Stesmans, 2000)."], "quench_ps": 13.8, "partly_crystallised": false, "density_g_cm3": 4.648, "optical_permittivity_zz": 4.927, "gap_ev": {"r2scan": 2.978, "hse06": 3.856, "dielectric_dependent_pbe0": 4.214, "dielectric_dependent_pbe0_with_vibrations": 4.318}, "cations": {"Ti": {"anions_around": 5.3, "median_bond_angstrom": 1.941}, "Y": {"anions_around": 7.15, "median_bond_angstrom": 2.344}}, "largest_force_left_ev_angstrom": 0.033, "structure_from_learned_potential": {"lattice_angstrom": [[11.117, 0.0, 0.0], [0.0, 11.117, 0.0], [0.0, 0.0, 11.117]], "sites_fractional": [["Ti", 0.2085, 0.2787, 0.2258], ["O", 0.0088, 0.6294, 0.5015], ["O", 0.6951, 0.386, 0.525], ["Ti", 0.7262, 0.0064, 0.1956], ["Y", 0.358, 0.726, 0.4769], ["N", 0.2885, 0.5063, 0.8513], ["O", 0.4609, 0.9518, 0.8827], ["Y", 0.6701, 0.3779, 0.0216], ["O", 0.5641, 0.2112, 0.9446], ["O", 0.7224, 0.9015, 0.3173], ["O", 0.1707, 0.2292, 0.9396], ["Y", 0.354, 0.3563, 0.99], ["O", 0.7005, 0.7334, 0.0317], ["N", 0.0106, 0.4177, 0.8198], ["Y", 0.4197, 0.5313, 0.2492], ["Ti", 0.1671, 0.0659, 0.9536], ["Y", 0.3749, 0.0619, 0.7233], ["O", 0.2453, 0.8506, 0.344], ["Ti", 0.2258, 0.8261, 0.1783], ["Y", 0.0175, 0.2374, 0.4237], ["O", 0.0067, 0.069, 0.9766], ["Ti", 0.1235, 0.5066, 0.4466], ["Ti", 0.5285, 0.31, 0.7766], ["O", 0.3935, 0.136, 0.5432], ["N", 0.8525, 0.9164, 0.579], ["O", 0.8536, 0.9272, 0.1151], ["O", 0.8864, 0.3253, 0.0121], ["Y", 0.2411, 0.0211, 0.4484], ["O", 0.0254, 0.504, 0.293], ["O", 0.093, 0.6502, 0.7378], ["O", 0.6807, 0.5876, 0.4178], ["O", 0.039, 0.2694, 0.1878], ["Ti", 0.5894, 0.5132, 0.5428], ["Ti", 0.9112, 0.5072, 0.9344], ["O", 0.5085, 0.4293, 0.1163], ["Y", 0.0097, 0.0536, 0.1856], ["N", 0.9179, 0.1827, 0.7732], ["O", 0.7403, 0.7799, 0.7779], ["Y", 0.9158, 0.7374, 0.6692], ["Ti", 0.9932, 0.2545, 0.8969], ["O", 0.9918, 0.9722, 0.3681], ["Ti", 0.463, 0.1706, 0.2536], ["Ti", 0.1524, 0.5005, 0.7548], ["Y", 0.3492, 0.3275, 0.522], ["Y", 0.2014, 0.8102, 0.7302], ["O", 0.3623, 0.6884, 0.6795], ["Ti", 0.5762, 0.0469, 0.9506], ["N", 0.2218, 0.6064, 0.36], ["O", 0.5912, 0.9601, 0.0921], ["Y", 0.8613, 0.8919, 0.9175], ["Y", 0.8739, 0.6941, 0.1407], ["Ti", 0.6528, 0.7455, 0.365], ["Y", 0.5445, 0.8039, 0.705], ["O", 0.2033, 0.0024, 0.8049], ["O", 0.4757, 0.4135, 0.6524], ["O", 0.5912, 0.6108, 0.6704], ["O", 0.2024, 0.3506, 0.3834], ["N", 0.5506, 0.816, 0.4822], ["N", 0.0765, 0.7513, 0.1859], ["O", 0.2025, 0.4593, 0.5956], ["O", 0.6727, 0.2591, 0.7225], ["O", 0.1626, 0.1292, 0.3028], ["N", 0.3135, 0.6933, 0.1346], ["O", 0.1176, 0.8648, 0.567], ["N", 0.7585, 0.4914, 0.864], ["O", 0.85, 0.6968, 0.3409], ["O", 0.0294, 0.5286, 0.0754], ["Y", 0.8423, 0.3701, 0.6775], ["O", 0.4476, 0.5366, 0.452], ["O", 0.8339, 0.1149, 0.265], ["Y", 0.7363, 0.0824, 0.6761], ["Y", 0.0471, 0.7845, 0.3909], ["O", 0.7161, 0.0191, 0.8743], ["O", 0.2515, 0.4396, 0.1562], ["O", 0.4318, 0.0292, 0.3421], ["O", 0.3527, 0.9062, 0.5895], ["O", 0.8067, 0.5089, 0.1098], ["O", 0.2004, 0.9717, 0.0863], ["O", 0.8979, 0.6781, 0.9282], ["O", 0.1375, 0.1495, 0.5562], ["O", 0.3819, 0.2405, 0.7941], ["O", 0.5577, 0.0002, 0.6644], ["Ti", 0.8375, 0.0037, 0.4411], ["Ti", 0.515, 0.9898, 0.4911], ["O", 0.0018, 0.8761, 0.7893], ["N", 0.3401, 0.2105, 0.1471], ["O", 0.9612, 0.4081, 0.5074], ["N", 0.8632, 0.1559, 0.5173], ["Ti", 0.4334, 0.5649, 0.7852], ["O", 0.622, 0.1635, 0.2037], ["Ti", 0.8579, 0.543, 0.4503], ["Ti", 0.6973, 0.6538, 0.8815], ["Y", 0.5061, 0.774, 0.0581], ["Ti", 0.9335, 0.4083, 0.178], ["N", 0.5205, 0.6793, 0.8809], ["O", 0.4799, 0.2933, 0.3623], ["O", 0.5468, 0.7043, 0.2476], ["O", 0.835, 0.3756, 0.3051], ["Ti", 0.1521, 0.5882, 0.1863], ["O", 0.6542, 0.0708, 0.4647], ["O", 0.8201, 0.5703, 0.6048], ["Y", 0.0165, 0.0368, 0.6598], ["Y", 0.7034, 0.2506, 0.3817], ["O", 0.5196, 0.4316, 0.8827]]}, "structure_after_r2scan": {"lattice_angstrom": [[10.918, 0.202, 0.015], [0.202, 10.936, -0.529], [0.015, -0.529, 11.208]], "sites_fractional": [["Ti", 0.2062, 0.2734, 0.2092], ["O", 0.9864, 0.6128, 0.4939], ["O", 0.6382, 0.3655, 0.5616], ["Ti", 0.7141, 0.0091, 0.2056], ["Y", 0.3413, 0.744, 0.4848], ["N", 0.2609, 0.5473, 0.828], ["O", 0.4355, 0.0044, 0.8721], ["Y", 0.6816, 0.3938, 0.9849], ["O", 0.551, 0.2302, 0.9787], ["O", 0.705, 0.8722, 0.2818], ["O", 0.1914, 0.1816, 0.9188], ["Y", 0.3772, 0.3471, 0.9881], ["O", 0.6797, 0.7355, 0.0362], ["N", 0.0119, 0.3652, 0.8077], ["Y", 0.4249, 0.5255, 0.2529], ["Ti", 0.2272, 0.0203, 0.9652], ["Y", 0.3392, 0.092, 0.7124], ["O", 0.2453, 0.8551, 0.3327], ["Ti", 0.2116, 0.8154, 0.1691], ["Y", 0.0594, 0.2446, 0.492], ["O", 0.0818, 0.9826, 0.032], ["Ti", 0.1154, 0.5056, 0.4228], ["Ti", 0.531, 0.3389, 0.7345], ["O", 0.418, 0.1715, 0.5443], ["N", 0.8762, 0.8971, 0.559], ["O", 0.8448, 0.949, 0.1145], ["O", 0.8702, 0.299, 0.0122], ["Y", 0.2716, 0.0341, 0.4223], ["O", 0.0215, 0.4867, 0.2796], ["O", 0.0229, 0.5968, 0.7519], ["O", 0.662, 0.5564, 0.3931], ["O", 0.0528, 0.254, 0.1359], ["Ti", 0.5925, 0.5339, 0.552], ["Ti", 0.9315, 0.5516, 0.9215], ["O", 0.5174, 0.4521, 0.0958], ["Y", 0.0012, 0.0683, 0.2051], ["N", 0.9416, 0.1018, 0.8308], ["O", 0.7318, 0.8006, 0.7927], ["Y", 0.8756, 0.724, 0.6562], ["Ti", 0.0122, 0.2313, 0.9111], ["O", 0.0096, 0.9816, 0.3804], ["Ti", 0.4728, 0.1581, 0.2325], ["Ti", 0.1312, 0.4644, 0.7463], ["Y", 0.3696, 0.3547, 0.4953], ["Y", 0.1743, 0.7489, 0.7606], ["O", 0.3621, 0.7161, 0.682], ["Ti", 0.5599, 0.0662, 0.9633], ["N", 0.2121, 0.6109, 0.3654], ["O", 0.5635, 0.9839, 0.1052], ["Y", 0.8867, 0.9224, 0.9193], ["Y", 0.8469, 0.7321, 0.1489], ["Ti", 0.6455, 0.7375, 0.3667], ["Y", 0.5258, 0.8372, 0.7201], ["O", 0.2124, 0.9511, 0.8094], ["O", 0.4464, 0.4563, 0.6525], ["O", 0.5893, 0.6323, 0.6911], ["O", 0.2116, 0.3531, 0.3727], ["N", 0.5759, 0.8226, 0.4997], ["N", 0.06, 0.7397, 0.1926], ["O", 0.1615, 0.4202, 0.5818], ["O", 0.6936, 0.2832, 0.7709], ["O", 0.1505, 0.1476, 0.3158], ["N", 0.2911, 0.6685, 0.1374], ["O", 0.152, 0.8094, 0.5742], ["N", 0.7792, 0.5273, 0.8475], ["O", 0.8326, 0.6852, 0.3388], ["O", 0.0479, 0.4973, 0.0501], ["Y", 0.8315, 0.3904, 0.6726], ["O", 0.4439, 0.5511, 0.4597], ["O", 0.8289, 0.1102, 0.303], ["Y", 0.7527, 0.0953, 0.7152], ["Y", 0.0407, 0.7842, 0.4063], ["O", 0.7047, 0.0278, 0.8928], ["O", 0.2623, 0.4229, 0.1544], ["O", 0.4575, 0.0416, 0.3396], ["O", 0.3731, 0.9394, 0.5619], ["O", 0.8264, 0.5303, 0.0796], ["O", 0.308, 0.906, 0.0643], ["O", 0.9261, 0.7148, 0.961], ["O", 0.1749, 0.1199, 0.5903], ["O", 0.3996, 0.2671, 0.7888], ["O", 0.5644, 0.0307, 0.673], ["Ti", 0.8575, 0.0271, 0.4652], ["Ti", 0.5379, 0.0071, 0.5074], ["O", 0.9942, 0.8416, 0.7723], ["N", 0.3356, 0.1796, 0.1317], ["O", 0.9034, 0.3768, 0.4725], ["N", 0.9009, 0.1546, 0.5775], ["Ti", 0.4192, 0.5906, 0.7861], ["O", 0.6408, 0.1735, 0.2072], ["Ti", 0.8425, 0.5292, 0.4076], ["Ti", 0.6724, 0.6773, 0.8776], ["Y", 0.4822, 0.7861, 0.0838], ["Ti", 0.9262, 0.4062, 0.1426], ["N", 0.4965, 0.715, 0.8889], ["O", 0.4792, 0.3069, 0.3294], ["O", 0.5158, 0.7085, 0.2653], ["O", 0.8093, 0.3974, 0.2652], ["Ti", 0.145, 0.5803, 0.1775], ["O", 0.679, 0.0855, 0.4749], ["O", 0.7786, 0.5582, 0.5727], ["Y", 0.0412, 0.9956, 0.6669], ["Y", 0.7067, 0.2736, 0.3751], ["O", 0.5234, 0.4547, 0.862]]}, "run_times": ["r²SCAN and HSE06 on the channel in our DFT code, 2 runs (3 to 12 atoms): 8 to 30 s each on 16 vCPUs (AMD EPYC, Intel Xeon).", "melt, quench and vibrations of the glass with PET-MAD, 6 runs (104 atoms): 1,486 to 3,245 s each on 4 vCPUs (AMD EPYC).", "r²SCAN relaxation of the glass in our DFT code, 6 runs (104 atoms): 222 to 560 s each on 16 vCPUs (AMD EPYC).", "levels of the glass in our DFT code, once with HSE06 and twice with dielectric-dependent PBE0, 6 runs (104 atoms): 264 to 636 s each on 16 vCPUs (AMD EPYC, Intel Xeon).", "melt and quench of the film with PET-MAD, 16 runs (126 atoms): 1,068 to 2,293 s each on 4 vCPUs (AMD EPYC, Intel Xeon).", "relaxation of the sheet on the film with PET-MAD and D3, 16 runs (162 atoms): 354 to 714 s each on 4 vCPUs (AMD EPYC, Intel Xeon).", "r²SCAN+rVV10 relaxation of the stack in our DFT code, 16 runs (162 atoms): 73 to 143 s each on 16 vCPUs (AMD EPYC, Intel Xeon)."]}